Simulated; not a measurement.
{"formula": "Li6Np2O7", "space_group": "P-1", "property": "relaxed structure and formation energy", "method": {"name": "r²SCAN", "program": "dft", "known_error": "On compounds of Pa to Cm in our tests, with or without rVV10, it missed over 50 measured formation enthalpies by 0.07 to 0.08 eV per atom and 147 volumes by 2.2% on average."}, "notes": ["The values with spin–orbit coupling rest on a further run, with no atom moved and the spins started along c. All the others leave it out. With Pa to Cm we haven't tested the coupling's effect on the formation energy against measurement, and it can differ much between functionals and between programs.", "The hull is built from a list of measured and predicted phases of these elements, in the same method. Most of those were relaxed by a learned potential and then loosely by DFT, which in a few left the potential's cell as it was.", "In our tests the cohesive energies of Th to Cm missed by up to 1 eV per atom.", "A label such as Li1 counts that element's sites, in the structure's order.", "The formation energy is relative to bcc Li, α-Np and O₂ molecules.", "Our list of phases has no other structure of this formula, so none was compared.", "A partly filled 5f shell has several states in r²SCAN, and a calculation can end in one that is up to 0.1 eV per atom above the lowest, with another gap and another ranking of the magnetic orders.", "The moments on neptunium are the spins alone, without the orbital moment, which opposes the spin and is usually as large or larger. The real moments on neptunium, and their order, may be quite different, or they may vanish.", "Neptunium has no stable isotope, so this crystal is radioactive.", "Its gap is called direct or indirect in the zone of the magnetic cell, which is twice as large as the crystal's primitive cell and folds its bands. r²SCAN puts the filled 5f levels of neptunium too high and the empty ones too low, so the real gap may be much wider than r²SCAN's, as it was by 1.5 to 2 eV in our tests of three dioxides.", "With spin–orbit coupling a gap in r²SCAN is usually too narrow, so it needn't be nearer the real one than the gap without.", "r²SCAN can choose the wrong magnetic order, or give one to a crystal that really has none."], "caution": "Some of these results are doubtful; see the notes after them.", "structure": {"cell": {"a": 5.969, "b": 5.638, "c": 5.961, "alpha": 67.38, "beta": 86.8, "gamma": 85.64}, "sites": [["Li", "2i", 0.1288, 0.4211, 0.6611], ["Li", "2i", 0.1692, 0.2021, 0.1676], ["Li", "2i", 0.535, 0.7692, 0.5689], ["Np", "2i", 0.3302, 0.7443, 0.0571], ["O", "1a", 0, 0, 0], ["O", "2i", 0.1752, 0.429, 0.3395], ["O", "2i", 0.3475, 0.5063, 0.8275], ["O", "2i", 0.4496, -0.0085, 0.2489]], "relaxed_in": "r²SCAN", "before_relaxation": {"source": "a calculated one from the Open Quantum Materials Database", "space_group": "P-1", "cell": {"a": 5.584, "b": 5.739, "c": 6.181, "alpha": 68.01, "beta": 86.85, "gamma": 80.19}, "sites": [["Li", "2i", 0.1241, 0.3817, 0.6733], ["Li", "2i", 0.1282, 0.2627, 0.1752], ["Li", "2i", 0.4759, 0.7792, 0.5774], ["Np", "2i", 0.3533, 0.7458, 0.0771], ["O", "1a", 0, 0, 0], ["O", "2i", 0.2155, 0.4523, 0.3631], ["O", "2i", 0.2726, 0.5328, 0.8531], ["O", "2i", 0.4587, 0.0041, 0.2496]]}}, "values": {"formation_energy_eV_per_atom": -2.633, "energy_above_hull_meV_per_atom": 32, "cohesive_energy_eV_per_atom": 5.17, "band_gap_eV": 1.34, "gap_is_direct": false, "least_direct_gap_eV": 1.42, "density_g_per_cm3": 5.65, "volume_Å3_per_atom": 12.3, "magnetic_order": "antiferromagnetic", "kind_of_order_is_decided_in_this_method": true, "net_moment_μB_per_formula_unit": 0.0, "formation_energy_with_spin_orbit_eV_per_atom": -2.633, "band_gap_with_spin_orbit_eV": 1.22, "dimensions_of_bonding": 3, "is_polar": false, "nearest_neighbours_Å": {"Li–O": 1.88, "Np–O": 2.15}, "neighbours": {"Li1": "4 O (3 at 1.88 to 1.94 and 1 at 2.59 Å) and 1 Li at 2.38 Å [LiO₄, with angles of 89 to 123°]", "Li2": "4 O at 1.93 to 2.35 Å [LiO₄, with angles of 90, 101, 104 and 153°]", "Li3": "4 O at 1.91 to 2.04 Å [LiO₄, with angles of 96 to 128°]", "Np": "6 O at 2.15 to 2.31 Å [NpO₆ octahedron, angles 77 to 111°]", "O1": "4 Li (2 at 2.12 and 2 at 2.59 Å) and 2 Np at 2.31 Å", "O2": "4 Li at 1.91 to 1.97 Å and 1 Np at 2.15 Å", "O3": "3 Li (1 at 1.88, 1 at 2.03 and 1 at 2.35 Å) and 2 Np at 2.25 and 2.27 Å", "O4": "3 Li (1 at 1.91, 1 at 1.95 and 1 at 2.04 Å) and 2 Np at 2.28 and 2.29 Å"}, "shortest_distances_of_other_pairs_Å": {"Li–Np": 2.98, "Np–Np": 3.48}, "lowest_mixture_of_other_formulas": [{"formula": "Li2O", "space_group": "Fm-3m", "share_of_atoms": 0.6, "formation_energy_eV_per_atom": -1.982, "structure_is_from": "the Materials Project"}, {"formula": "NpO2", "space_group": "Fm-3m", "share_of_atoms": 0.4, "formation_energy_eV_per_atom": -3.689, "structure_is_from": "the Materials Project"}], "energy_above_that_mixture_meV_per_atom": 32}, "notes_on_the_results": {"notes": ["DFT reaches this structure both by itself and after a learned potential has taken the relaxation's first steps. No distortion of lower symmetry was looked for, except any that an order of spins or orbitals brings, so the crystal may be unstable against one.", "The crystal's relaxation moved far from the starting structure.", "Through its 4 O, Li1 shares edges with 2 Li and 1 Np, and corners with 7 Li (Li–O–Li 90 to 180°) and 4 Np. Through its 4 O, Li2 shares edges with 2 Li and 3 Np, and corners with 6 Li (Li–O–Li 107 to 180°) and 1 Np. Through its 4 O, Li3 shares edges with 2 Li and 2 Np, and corners with 5 Li (Li–O–Li 90 to 172°) and 3 Np. Through its 6 O, Np shares edges with 6 Li and 2 Np, and corners with 8 Li and 1 Np (Np–O–Np 180°)."]}, "run_times": {"relaxation_and_ground_state": ["The learned potential PET-OMat, first guess at the structure, which DFT may not use (15 atoms): 7 s on 4 vCPUs (AMD EPYC).", "r²SCAN single point, 4 runs (15 atoms, 48 k-points): from 13 s (light settings) to 3.1 min (spin-polarised) on 4 vCPUs (Intel Xeon), summing to 6.0 min.", "r²SCAN single point, 28 runs (spin-polarised): from 15 s (15 atoms, 60 k-points, light settings) to 13 min (30 atoms, 144 k-points) on 16 vCPUs, summing to 36 min.", "r²SCAN relaxation, 3 runs (15 atoms, spin-polarised): from 27 s (36 k-points, 2 steps) to 2.9 min (36 k-points, 14 steps) on 16 vCPUs (Intel Xeon), summing to 5.1 min.", "r²SCAN single point with band energies, 3 runs (30 atoms, spin-polarised): from 38 s (18 k-points, bands at 13 k-points) to 16 min (144 k-points, bands at 130 k-points) on 16 vCPUs, summing to 26 min.", "r²SCAN+SOC single point with band energies, 2 runs (30 atoms, 18 k-points): 8.8 min (bands at 13 k-points) and 54 min (with a search for the band edges over many further k-points) on 16 vCPUs (Intel Xeon).", "Together these used 35 vCPU-hours."]}}